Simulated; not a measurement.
{"formula": "Cs2PaUSe6", "space_group": "Fm-3m", "property": "orbital make-up of the electronic states", "method": {"name": "r²SCAN+rVV10, with Löwdin's projections of the states", "program": "our DFT code", "known_error": "In our tests on 61 crystals, our DFT code and VASP agreed within 0.05 eV on a centre and 1 point on a share nine times in ten, but another choice of orbitals often changes a share by 10 to 60% of itself, and typically moves a centre by 0.1 eV, or by 0.3 for an early metal's d and 0.7 for a metal's p."}, "notes": ["Our DFT code projects the states on free atoms' orbitals, made orthogonal by Löwdin's method, and our own script averages over energy, so counts and shares are approximate.", "A shell's centre is the mean energy of the middle 80% of its filled states, over all its element's atoms, and its marks are the means around their 10% and 90% points. Its count includes its share of the bonds, so a formally empty shell has one too.", "Energies are from the valence-band top, and states are counted down to −12 eV, or −17 for Cs 5p, Pa 6d, U 6d and Se 4p. A shell may have gaps between its marks, so its centre is a mean and needn't be a level. Weight in a distant band can pull a mark far out, and the centre too.", "In reality the 5f states of Pa and U are much changed by spin–orbit coupling and by correlation, which are left out, so their figures are only a rough guide.", "The shares of the highest filled and the lowest empty state are means over any states that are degenerate with them. Those within 0.3 eV can differ, since a flatter band nearby can outweigh that state.", "The rest of the states lies in shells that aren't named, such as most elements' outer s, or in no orbital, as between the atoms. Most metals' empty p shells aren't projected on, so their neighbours' counts and shares take in part of that weight.", "The empty d shell of Cs isn't projected on, so the other atoms' shares take in part of that weight.", "The d shells of Pa and U are wide enough to take in part of the neighbours' states, so their weight in the filled states can be too high.", "These states are calculated without spin–orbit coupling, which would split Cs 5p and Se 4p.", "The remaining notes are on the crystal's structure and ground state.", "Few compounds of Pa have been made, so a missing competing phase is likelier than usual.", "A partly filled 5f shell has several states in r²SCAN, and a calculation can end in one that is up to 0.1 eV per atom above the lowest, with another gap and another ranking of the magnetic orders.", "The ground state's moments on uranium are the spins alone, without the orbital moments that spin–orbit coupling brings. The real moments on uranium, and their order, may be quite different, or they may vanish.", "r²SCAN puts the filled 5f levels of uranium too high and the empty ones too low, so the real gap may be much wider than r²SCAN's.", "With spin–orbit coupling a gap in r²SCAN+rVV10 is usually too narrow, so it needn't be nearer the real one than the gap without.", "r²SCAN+rVV10 can choose the wrong magnetic order, or give one to a crystal that really has none."], "caution": "The crystal's structure or ground state is in some doubt; see the notes after the results.", "structure": {"cell": {"a": 10.948}, "sites": [["Cs", "8c", 0.25, 0.25, 0.25], ["Pa", "4a", 0, 0, 0], ["U", "4b", 0.5, 0.5, 0.5], ["Se", "24e", 0.2508, 0, 0]], "relaxed_in": "r²SCAN+rVV10", "starting_structure": "a calculated one from the Alexandria database"}, "values": {"filled_shells": {"Cs 5p": {"electrons_per_atom": 6.0, "centre_eV": -7.84, "lower_mark_eV": -7.9, "upper_mark_eV": -7.7}, "Pa 6d": {"electrons_per_atom": 2.8, "centre_eV": null, "lower_mark_eV": null, "upper_mark_eV": -2.0}, "Pa 5f": {"electrons_per_atom": 1.7, "centre_eV": -1.57, "lower_mark_eV": -2.7, "upper_mark_eV": -0.8}, "U 6d": {"electrons_per_atom": 2.7, "centre_eV": null, "lower_mark_eV": null, "upper_mark_eV": -2.0}, "U 5f": {"electrons_per_atom": 2.9, "centre_eV": -1.19, "lower_mark_eV": -2.3, "upper_mark_eV": -0.6}, "Se 4p": {"electrons_per_atom": 4.4, "centre_eV": -2.05, "lower_mark_eV": -3.5, "upper_mark_eV": -0.8}}, "shares_within_0.3_eV_of_the_valence_band_top_percent": {"Se 4p": 92, "U 5f": 3, "Pa 5f": 3, "the rest": 1}, "shares_within_0.3_eV_of_the_conduction_band_bottom_percent": {"U 5f": 63, "Pa 5f": 17, "Se 4p": 13, "Pa 6d": 3, "the rest": 4}, "shares_of_the_highest_filled_state_percent": {"Se 4p": 100}, "shares_of_the_lowest_empty_state_percent": {"U 5f": 64, "Pa 5f": 22, "Se 4p": 6, "Pa 6d": 3, "the rest": 5}}, "ground_state": {"method": "r²SCAN+rVV10", "program": "our DFT code", "energy_above_hull_meV_per_atom": 1, "magnetic_order": "antiferromagnetic"}, "notes_on_the_results": {"notes": ["Part of Pa 6d lies far down, among the s bands, which pull its lower mark down to −12.3 eV, and can pull its centre too, which comes out at −4.22 eV, so neither is given as a value.", "Part of U 6d lies far down, among the s bands, which pull its lower mark down to −12.3 eV, and can pull its centre too, which comes out at −4.23 eV, so neither is given as a value.", "The highest energy at which Cs 5p holds most of the states is −7.75 eV, and the next band begins 3.40 eV above that.", "The remaining notes are on the crystal's structure and ground state.", "The ground state's band edges weren't searched for again with spin–orbit coupling, so its gap with that may be too wide."]}, "run_times": {"this_property": ["Our DFT code, r²SCAN+rVV10 single point with density of states (20 atoms, 5×5×5 k-mesh, 9×9×9 k-mesh for the density of states, spin-polarised): 5.0 min on 16 vCPUs (Intel Xeon)."]}}